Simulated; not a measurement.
{"formula": "HgP2", "space_group": "Pna2_1", "property": "Bader charges", "method": {"name": "r²SCAN, with Bader's analysis of the density", "program": "our DFT code", "known_error": "In our tests on over 100 crystals, our DFT code's and VASP's mean charges of an element differed by 0.01 e in the median, and by about 0.3 e at most, in perchlorates, where our DFT code's match a calculation with all the electrons."}, "notes": ["A Bader charge is not an oxidation state: in a salt it's usually smaller, and in an alloy it also counts how the atoms share the space.", "Our own script averages the atoms' charges, and gives any maximum of the density on a bond between two like atoms of a non-metal or metalloid to those atoms.", "The values leave out spin–orbit coupling.", "The remaining notes are on the crystal's structure and ground state.", "The gap in r²SCAN is typically 20 to 30% too narrow, by our tests."], "values": {"mean_charges_e": {"Hg": 0.24, "P": -0.12}, "mean_basin_volumes_Å3": {"Hg": 26.8, "P": 21.2}}, "structure": {"cell": {"a": 9.865, "b": 5.447, "c": 5.154}, "sites": [["Hg", "4a", 0.1585, 0.1096, 0], ["P", "4a", 0.0082, 0.7292, 0.1547], ["P", "4a", 0.1194, 0.4372, 0.3493]], "relaxed_in": "r²SCAN", "starting_structure": "a calculated one from the Open Quantum Materials Database"}, "ground_state": {"method": "r²SCAN", "program": "our DFT code", "energy_above_hull_meV_per_atom": 0, "magnetic_order": "none"}, "run_times": {"this_property": ["Our DFT code, r²SCAN single point with Bader charges (12 atoms, 144 k-points): 39 s on 4 vCPUs (Intel Xeon)."]}}